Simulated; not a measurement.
{"formula": "Bi12GeO20", "space_group": "I23", "property": "the electronic and static permittivities, Born charges and optical vibrations at Γ", "method": {"name": "the dielectric response, starting from the crystal as relaxed in LDA", "program": "our DFT code", "run_in": "LDA", "as_run": ["Our DFT code calculated the response to a field and the vibrations at Γ by perturbation theory in LDA, for the relaxed crystal."], "by_quantity": ["birefringence: LDA, of the electrons alone, at long wavelengths; in size", "refractive index: LDA, of the electrons alone, at long wavelengths"], "in_general": "Perturbation theory gives the electronic permittivity and, except in most magnets, the Born charges. Where it can't take the ground state's functional, another stands in. Harmonic vibrations give the ions' part. Against measurements, r²SCAN's electronic permittivity was typically 5% off (HSE06's 2%), at worst 31% high or 66% low, and the top frequency 3%. Across 120 crystals, r²SCAN's static permittivity was typically 4% off below 20, and 21% above. Our DFT code gives the electrons' response and force constants. A repeat uses VASP. Our own scripts take slopes where runs give only forces or Berry phases, impose symmetry and sum rules, find the modes, and apply Gonze and Lee's formulas."}, "notes": ["Our DFT code calculated the response to a field and the vibrations at Γ by perturbation theory in LDA, for the relaxed crystal."], "structure": {"cell": {"a": 9.991}, "sites": [["Bi", "24f", 0.0143, 0.1744, 0.6799], ["Ge", "2a", 0, 0, 0], ["O", "8c", 0.1019, 0.1019, 0.1019], ["O", "8c", 0.3039, 0.3039, 0.3039], ["O", "24f", 0.0108, 0.3674, 0.2449]], "relaxed_in": "LDA", "starting_structure": "a measured one from the Crystallography Open Database"}, "values": {"electronic_permittivity": 6.54, "static_permittivity": 31.6, "refractive_index": 2.557, "birefringence": 0, "lowest_optical_vibration_at_Γ_in_cm⁻¹": 48, "highest_vibration_at_Γ_without_the_longitudinal_shift_in_cm⁻¹": 705, "highest_vibration_at_Γ_with_the_longitudinal_shift_in_cm⁻¹": 705}, "notes_on_the_results": {"notes": ["Electronic permittivity ε∞, with the ions held: 6.54. Well below the gap and above the vibrations, the mean gives a refractive index of 2.557.", "Born charges in e, as means over directions: Bi +4.35 (principal values +3.44, +4.55 and +5.05), Ge +3.35, O1 −2.68, O2 −2.87 (principal values −3.67, −3.67 and −1.29), O3 −2.77 (principal values −3.90, −2.68 and −1.74).", "Static permittivity, with the ions free and the cell held: 31.6. Of the 25.1 that the ions add to the mean, 5.82 comes from the vibration at 125 cm⁻¹ (kinetic energy 45% Bi, 29% O and 25% Ge), 3.91 from that at 237 cm⁻¹ (93% O) and 3.03 from that at 108 cm⁻¹ (83% Bi and 16% O). The lowest vibration that adds 0.1 or more is at 48 cm⁻¹ (97% Bi), and adds 1.89. The polar vibrations' mean frequency, weighted by what each adds and taken over inverse squares, is 111 cm⁻¹.", "Optical vibrations at Γ, without the longitudinal shift, run from 48 to 705 cm⁻¹, and number 96. The lowest one's kinetic energy is 97% Bi, and the highest one's 100% O. With the field that a long polar wave brings, the polar vibrations reach 684 cm⁻¹ at most, so the highest frequency is still the 705 of one that isn't polar."]}, "run_times": {"this_calculation": ["Our DFT code, LDA DFPT Γ-point phonons, permittivity and Born charges with their ground state (33 atoms, 32 k-points, 432-point k-mesh for the field's response in a reduced basis): 7.9 min on 16 vCPUs (AMD EPYC)."]}}